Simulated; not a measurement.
{"formula": "Ti4Zn3Al2", "space_group": "C2/m", "property": "electric field gradients and quadrupole couplings", "method": {"name": "r²SCAN", "program": "dft", "known_error": "In our tests on 74 crystals, none a known magnet or with a U, 83 quadrupole couplings lay typically 10% from the measured ones, but small ones can be far off, and in four salts with nearly degenerate d orbitals Fe's Mössbauer splittings were mostly 1.6 to 3 times too large."}, "notes": ["The gradients are for atoms at rest. Vzz is the tensor's principal value of largest size. A coupling is the size of eQVzz/h, for the isotope's tabulated quadrupole moment Q (Stone, IAEA, INDC(NDS)-0833, 2021). A site's number counts its element's sites in the structure's order.", "The gradients are those of the magnetic state, whose order, uneven filling of the orbitals or slight distortion can give a site a gradient or an asymmetry that the structure's symmetry forbids. Where it makes a site's atoms differ, the largest is given. An NQR line leaves out the hyperfine field of that order, which would split it.", "The remaining notes are on the crystal's structure and ground state.", "r²SCAN can give a metal moments that are too large, or that the real one lacks, and can choose the wrong order."], "caution": "The crystal's structure or ground state is in some doubt; see the notes after the results.", "values": {"sites": {"Ti1": {"Vzz_1e21_V_per_m2": -0.64, "asymmetry": 0.11, "isotope": "49Ti", "quadrupole_coupling_size_MHz": 3.84, "highest_NQR_line_MHz": 0.822}, "Ti2": {"Vzz_1e21_V_per_m2": 0.87, "asymmetry": 0.63, "isotope": "49Ti", "quadrupole_coupling_size_MHz": 5.21, "highest_NQR_line_MHz": 1.07}, "Zn1": {"Vzz_1e21_V_per_m2": -6.06, "asymmetry": 0.11, "isotope": "67Zn", "quadrupole_coupling_size_MHz": 17.9, "highest_NQR_line_MHz": 5.35}, "Zn2": {"Vzz_1e21_V_per_m2": 0.71, "asymmetry": 0.36, "isotope": "67Zn", "quadrupole_coupling_size_MHz": 2.11, "highest_NQR_line_MHz": 0.617}, "Al": {"Vzz_1e21_V_per_m2": -3.12, "asymmetry": 0.39, "Vzz_axis": "at 84° to its shortest bond (to Zn)", "isotope": "27Al", "quadrupole_coupling_size_MHz": 11.0, "highest_NQR_line_MHz": 3.22}}}, "structure": {"cell": {"a": 9.247, "b": 3.786, "c": 8.459, "beta": 107.06}, "sites": [["Ti", "4i", 0.0211, 0, 0.6665], ["Ti", "4i", 0.3244, 0, 0.1136], ["Zn", "2a", 0, 0, 0], ["Zn", "4i", 0.3132, 0, 0.4423], ["Al", "4i", 0.3486, 0, 0.7773]], "relaxed_in": "r²SCAN", "starting_structure": "a calculated one from the Alexandria database"}, "ground_state": {"method": "r²SCAN", "program": "dft", "energy_above_hull_meV_per_atom": 110, "magnetic_order": "antiferromagnetic", "kind_of_order_is_decided_in_this_method": false}, "notes_on_the_results": {"notes": ["By Löwdin's projections, Al's p orbital along the axis of Vzz holds 1.08 electrons, and the two across it 0.97 each on average. These counts move charge from anions to cations, so they compare only between sites with like neighbours, and to about 0.03 electron. In our tests an imbalance of under 0.2 electron followed the gradient poorly.", "At Ti1, Ti2, Zn1 and Zn2, a coarser mesh of k-points may change the gradient by up to a quarter, or by 0.04 × 10²¹ V/m² where it is small.", "The remaining notes are on the crystal's structure and ground state.", "The magnetic order is undecided, since the lowest states are too close to rank with confidence."]}, "run_times": {"this_property": ["r²SCAN single point with electric field gradients, 2 runs (18 atoms, spin-polarised): 58 s (360 k-points) and 1.8 min (800 k-points) on 16 vCPUs.", "r²SCAN single point (18 atoms, 480 k-points, spin-polarised): 2.0 min on 16 vCPUs (Intel Xeon).", "Together these used 75 vCPU-minutes."]}}